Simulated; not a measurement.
{"formula": "La6Ru2PtCl3", "space_group": "C2/m", "property": "optical response and colour of a metal", "method": {"name": "r²SCAN+rVV10", "program": "dft", "known_error": "In our tests on 21 metals, its reflectance near 633 nm missed the measured one by 4 percentage points in the median, but by 19 to 28 in copper, TiN and AuAl₂, and in an earlier test by 38 in VN."}, "notes": ["The spectrum is that of independent particles, without local fields or spin–orbit coupling. The free electrons' damping isn't calculated, but taken as 0.1 eV. The transitions between bands are smeared by 0.1 eV, and their lifetimes, which would smooth peaks and dips, are left out.", "A reflectance is a flat surface's at normal incidence, and the colour is that of its mirror reflection in daylight. They and ε are means over polarisations. The film is free-standing and has that mean ε, and the sunlight is AM1.5G. The sphere is far smaller than the wavelength, and a value for a range is a mean over photon energy. The dip is the lowest clear local minimum from 390 to 750 nm, and its place is only rough.", "r²SCAN+rVV10 misplaces the f levels of La, so the transitions from or to them are unreliable.", "The lowest plasmon is taken as the first energy at which ε₁ rises through zero with an ε₂ under 2, or under 5 if that zero is sharp. The strongest peak of energy loss can lie far higher. Over 8 eV ε₁ often grazes zero, so the plasmon can be many eV wide, and another zero could have counted. Its energy hasn't been tested against measurement."], "values": {"unscreened_plasma_energy_of_free_electrons_eV": 2.65, "least_unscreened_plasma_energy_over_polarisations_eV": 0.81, "polarisation_of_plasmon_and_onset": "in the direction in which the crystal conducts best", "lowest_plasmon_eV": 11.05, "interband_onset_eV": null, "reflectance_percent": {"450 nm": 37, "550 nm": 36, "633 nm": 37, "650 nm": 37}, "permittivity_at_633_nm": {"ε1": 7.0, "ε2": 11}, "dip_in_reflectance": {"wavelength_nm": 470, "reflectance_percent": 35}, "interband_ε2": {"0.5 eV": 16, "0.75 eV": 22, "1 eV": 14, "1.25 eV": 8.0, "1.5 eV": 8.1, "2 eV": 11, "3 eV": 13, "5 eV": 8.2}, "colour_CIELAB": {"L*": 67, "a*": 1, "b*": 0, "C*": 1}, "sunlight_absorbed_by_an_opaque_piece_percent": 58, "daylight_through_a_10_nm_film_percent": 39, "width_of_hyperbolic_range_eV": 0.1, "absorption_of_a_small_sphere_in_water_um2_per_um3": {"400 to 700 nm": 13, "700 to 1350 nm": 7.6}, "mean_interband_ε2_from_800_to_2500_nm": 14}, "structure": {"cell": {"a": 7.135, "b": 12.363, "c": 7.924, "beta": 107.48}, "sites": [["La", "4i", 0.2762, 0, 0.7914], ["La", "8j", 0.2419, 0.1727, 0.2079], ["Ru", "4g", 0, 0.3337, 0], ["Pt", "2a", 0, 0, 0], ["Cl", "2d", 0, 0.5, 0.5], ["Cl", "4h", 0, 0.1694, 0.5]], "relaxed_in": "r²SCAN+rVV10", "starting_structure": "a calculated one from the Alexandria database"}, "ground_state": {"method": "r²SCAN+rVV10", "program": "dft", "energy_above_hull_meV_per_atom": 0, "magnetic_order": "none"}, "notes_on_the_results": {"notes": ["The free electrons' plasma energy is 2.65 eV (3.2 along a, 3.2 along b and 0.8 perpendicular to the ab plane). The plasmon is given for light polarised in the direction in which the crystal conducts best. That polarisation's ε₁ first rises through zero at 1.36 eV, but with an ε₂ of 8.9 that is too damped to count as a plasmon. The lowest zero that is sharp, or has little loss, is the plasmon at 11.05 eV.", "Up to 8 eV, the mean ε₂ of the transitions between bands has local peaks of 22 at 0.7 eV, 14 at 3.1 eV and 12 at 4.1 eV. For light polarised in the direction in which the crystal conducts best, the ε₂ of the transitions between bands is already over 1 at 0.3 eV, the lowest energy that is looked at, so no onset is given. A clear window, in which it stays under 1 just above the plasmon, is looked for only where the plasmon lies under 5 eV.", "Between 0.5 and 5 eV, a small sphere of it in water absorbs with its most prominent peak at 3.48 eV, where its cross-section for each volume is 35 μm² per μm³ and ε is 0.50 + 8.0i for the polarisation that absorbs most. By 5 eV that cross-section has risen further, to 62. The sphere's plasmon needs ε₁ near −3.5 and a small ε₂.", "From 0.3 eV, the lowest energy that is looked at, to 0.40 eV the crystal is hyperbolic: ε₁ is negative for one polarisation and positive for another, and in both larger in size than ε₂. The loss matters least at 0.30 eV, where ε is −85 + 55i along a and 8.1 + 3.8i perpendicular to the ab plane. Its upper end is set by the negative ε₁, and just beyond it ε is −32 + 34i along a."]}, "run_times": {"this_property": ["r²SCAN+rVV10 single point with independent-particle optics (12 atoms, 180 k-points, 248 bands, k·p interpolation between the k-points): 1.7 min on 16 vCPUs (Intel Xeon)."]}}